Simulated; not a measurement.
{"formula": "ZnSnO3", "space_group": "R3c", "property": "core-level binding energy in X-ray photoemission", "of": {"line": "Zn 2p3/2"}, "method": {"name": "HSE06 without the valence electrons' spin–orbit coupling, with a core electron taken out of one atom in a supercell of 80 atoms, and the valence electrons relaxed (ΔSCF)", "program": "our DFT code", "known_error": "In our tests without moments, this calculation in HSE06 put 15 measured lines of elements past Ti too low by 0.4 to 2.8 eV, so only differences between one element's crystals should be set against measurements."}, "notes": ["The hole leaves the supercell charged. Our DFT code adds 0.50 eV for its periodic images, with the electrons' permittivity of 4.2 to 4.4 that it gives in r²SCAN.", "Counted from the valence band's top, an energy tells as much of that top as of the atom's charge, and a spectrum that is counted from the Fermi level would lie higher.", "The energies are the calculation's own, with no measured line to set their scale. In the supercell, our DFT code's search for a lower state of the electrons was off. Satellites, vibrations and surfaces are left out.", "The remaining notes are on the crystal's structure and ground state.", "The gap of an oxide of Zn, Cd, In or tetravalent Sn in r²SCAN is often half the real one."], "caution": "The crystal's structure or ground state is in some doubt; see the notes after the results.", "values": {"binding_energy_from_the_valence_band_top_eV": 1016.1, "counted_from": "the valence band's top"}, "structure": {"cell": {"a": 5.27, "c": 14.021}, "sites": [["Zn", "6a", 0, 0, 0], ["Sn", "6a", 0, 0, 0.2179], ["O", "18b", 0.0358, 0.3569, 0.2876]], "relaxed_in": "r²SCAN", "starting_structure": "a calculated one from the Materials Project"}, "ground_state": {"method": "r²SCAN", "program": "our DFT code", "energy_above_hull_meV_per_atom": 32, "magnetic_order": "none"}, "notes_on_the_results": {"notes": ["The same calculation in plain r²SCAN gives 1022.26 eV. Part of that difference is the core's own, and alike in all of the element's crystals.", "The remaining notes are on the crystal's structure and ground state.", "Only estimates put some other structures of this formula higher, so one may still be lower. They rest partly on a stored DFT result in VASP's r²SCAN+rVV10, shifted by a fit to the scale of our DFT code's r²SCAN, and partly on a structure that a learned potential relaxed, and DFT didn't."]}, "run_times": {"this_property": ["Our DFT code, HSE06 single point (10 atoms, 4×4×4 k-mesh): 15 s on 16 vCPUs (AMD EPYC).", "Our DFT code, r²SCAN DFPT permittivity and Born charges with their ground state (10 atoms, 196 k-points, 840-point k-mesh for the field's response in a reduced basis): 2.3 min on 16 vCPUs (AMD EPYC).", "pydefect, image-charge correction: 2 s on 4 vCPUs (AMD EPYC).", "Our DFT code, HSE06 ΔSCF core-level binding energy from a ground state and a spin-polarised core-hole run (80 atoms, 2×2×2 k-mesh): 11 min on 32 vCPUs (AMD EPYC).", "Our DFT code, r²SCAN single point (10 atoms, 4×4×4 k-mesh): 3 s on 4 vCPUs (AMD EPYC).", "Our DFT code, r²SCAN ΔSCF core-level binding energy from a ground state and a spin-polarised core-hole run (80 atoms, 2×2×2 k-mesh): 41 s on 16 vCPUs (AMD EPYC).", "Together these used 6.7 vCPU-hours."]}}